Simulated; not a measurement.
{"material": "ReO₃ on 3C-SiC(001)", "family": "contacts to silicon carbide", "design": {"semiconductor": "3C-SiC", "face": "(001)", "contact": "ReO3"}, "name": "ReO₃ on 3C-SiC(001)", "semiconductor": "3C-SiC", "semiconductor_face": "(001)", "contact": "ReO3", "contact_structure": "relaxed from COD 1010031", "contact_space_group": "Pm-3m", "spin": "none, so any magnetic order is left out", "terminating_element": null, "segregated_element": null, "method": "Periodic cells of alternating semiconductor and contact, each with two interfaces and its own orientation of the contact, which takes the strain. The learned potential PET-MAD chose each cell's endings and arrangement. Our DFT code then relaxed all but the semiconductor's middle in r²SCAN (PAW, 480 eV). A barrier joins r²SCAN's Fermi level to the bulk's HSE06 band edges through the electrostatic potential in that middle, with spin–orbit coupling in the valence edge. It and the interface energy are means of the cell's two interfaces. The interface energy is against the bulk semiconductor and the strained contact, whose strain energy is the learned potential's, at the chemical potentials given, which are in the middle of any range that is left free, and against the pure element for any added atoms. That with no reservoir has each cell at the potentials that favour it least, of those that the two crystals allow. A relaxation has settled once its forces are under 0.12 eV/Å and the next step promises under 0.03 eV, or once they are under 0.35 eV/Å and two steps have gained under 0.03 eV.", "check_against_measurements": {"summary": "This method failed its comparison with measurements on such contacts. Against 8 published barriers of cleanly laid or reacted contacts on bare 6H-SiC, it was 0.39 eV off (root mean square), and 0.18 eV too high on average. Seven more, on oxygen-covered 3C-SiC, were 0.71 eV too low. Over all 15, the difference between two contacts was 0.51 eV off, which is worse than the 0.41 eV of predicting none, and had the right sign in only 12 of 23 pairs that differ by 0.2 eV or more. Most compounds, and interface energies, are unchecked. The calculated gaps are 0.11 to 0.14 eV under the measured ones in Hara's thesis (Kyoto University). So these values are this method's, and aren't known to be a real contact's.", "properties": {}}, "notes": ["every interface is clean and at 0 K; the search lets the outer 3 to 4 Å of each crystal mix, which for a reactive metal can take up most or all of the contact, as that may be only 11 Å thick", "the search is short and can miss the lowest arrangement, and the barriers have no image lowering or band bending", "the k-mesh is shifted to leave out the zone's centre, so states at a band's very edge aren't sampled; a negative barrier means that the Fermi level lies in the band, and its size is rough", "VASP supplied the band edges' small steps from the k-mesh to the true extrema, and the spin–orbit shift"], "caution": "Some of these results are doubtful; see the notes after them.", "electron_barrier_eV": 0.63, "hole_barrier_eV": 1.59, "hse06_band_gap_eV": 2.22, "interface_energy_J_per_m2": -2.03, "interface_energy_with_no_reservoir_J_per_m2": -0.3, "values_are": "means over the cells", "cells_without_a_result": 0, "barrier_standard_error_eV": 0.43, "barrier_standard_error_is": "from the difference between a cell's two interfaces", "chemical_potentials_against_the_elements_eV": {"Si": -0.36, "C": -0.36, "Re": -3.53, "O": -1.18}, "cells": [{"contact_face": "(110)", "contact_strains_percent": [0.7, -5.1], "area_angstrom2": 56.9, "formula": "C66O53Re15Si74", "electron_barrier_eV": 0.63, "hole_barrier_eV": 1.59, "interface_energy_J_per_m2": -2.03, "rough_electron_barriers_at_the_semiconductors_upper_and_lower_faces_from_the_field_in_its_middle_eV": [0.2, 1.05], "k_mesh": [4, 4, 1], "largest_force_eV_per_angstrom": 0.336, "relaxation_settled": true, "thickest_mixed_layer_angstrom": 1.8, "contact_atoms": 68, "contact_atoms_over_3.6_angstrom_from_the_semiconductors": 34, "structure_from_the_learned_potential": {"lattice_angstrom": [[6.157, 0.0, 0.0], [0.0, 9.236, 0.0], [1.51, 0.816, 41.143]], "species": ["O", "O", "O", "O", "O", "Re", "Re", "Re", "O", "O", "O", "O", "Si", "O", "O", "O", "O", "O", "O", "O", "Si", "Si", "Si", "Si", "Si", "Si", "C", "C", "C", "C", "C", "C", "Si", "Si", "Si", "Si", "Si", "Si", "C", "C", "C", "C", "C", "C", "Si", "Si", "Si", "Si", "Si", "Si", "C", "C", "C", "C", "C", "C", "Si", "Si", "Si", "Si", "Si", "Si", "C", "C", "C", "C", "C", "C", "Si", "Si", "Si", "Si", "Si", "Si", "C", "C", "C", "C", "C", "C", "Si", "Si", "Si", "Si", "Si", "Si", "C", "C", "C", "C", "C", "C", "Si", "Si", "Si", "Si", "Si", "Si", "C", "C", "C", "C", "C", "C", "Si", "Si", "Si", "Si", "Si", "Si", "C", "C", "C", "C", "C", "C", "Si", "Si", "Si", "Si", "Si", "Si", "C", "C", "C", "C", "C", "C", "Si", "Si", "Si", "Si", "Si", "Si", "C", "C", "C", "C", "C", "C", "Si", "Si", "Si", "Si", "Si", "Si", "C", "C", "C", "C", "C", "C", "Si", "Si", "Si", "Si", "Si", "Si", "O", "O", "O", "O", "O", "O", "O", "O", "Si", "Re", "O", "O", "Re", "Re", "O", "O", "O", "O", "O", "O", "Re", "Re", "Re", "O", "O", "O", "O", "O", "O", "O", "O", "O", "Re", "Re", "Re", "O", "O", "O", "O", "O", "O", "O", "O", "O", "Re", "Re", "Re", "O", "O", "O"], "cartesian_positions_angstrom": [[3.121, 5.611, -17.876], [1.264, 8.863, -17.627], [3.516, 1.082, -17.318], [5.326, 7.037, -17.255], [1.075, 3.737, -17.161], [2.261, 4.904, -16.517], [-0.02, 8.397, -16.392], [4.382, 0.822, -15.784], [1.427, 6.312, -15.788], [6.144, 1.143, -15.67], [3.331, 4.162, -15.43], [3.127, 0.796, -14.476], [1.385, 7.584, -14.485], [3.001, 7.494, -14.069], [1.181, 6.288, -13.336], [1.322, 8.974, -13.265], [1.509, 3.108, -13.27], [4.653, 3.07, -13.242], [4.728, 6.092, -13.215], [4.836, 9.131, -13.204], [3.161, 9.192, -12.863], [3.184, 6.367, -12.66], [3.075, 3.095, -12.538], [0.008, 3.072, -12.487], [6.057, 6.141, -12.309], [-0.007, 9.186, -12.299], [3.076, 1.502, -11.564], [3.048, 4.701, -11.554], [3.086, 7.762, -11.458], [0.027, 1.542, -11.403], [6.158, 4.586, -11.378], [6.14, 7.667, -11.271], [4.584, 1.53, -10.386], [1.59, 1.528, -10.374], [4.569, 4.629, -10.365], [1.568, 4.632, -10.36], [1.586, 7.702, -10.316], [4.563, 7.714, -10.292], [4.588, 3.077, -9.291], [1.568, 3.076, -9.283], [1.557, 0.013, -9.248], [1.557, 6.154, -9.246], [4.601, 0.026, -9.243], [4.59, 6.149, -9.246], [-0.0, 3.081, -8.205], [0.001, 0.014, -8.175], [-0.003, 6.156, -8.177], [3.078, 3.078, -8.166], [3.078, 0.012, -8.146], [3.075, 6.148, -8.144], [-0.001, 4.613, -7.094], [6.157, 1.553, -7.091], [-0.0, 7.701, -7.09], [3.076, 7.698, -7.07], [3.078, 4.61, -7.068], [3.078, 1.548, -7.067], [1.534, 4.615, -5.99], [1.535, 1.546, -5.989], [1.535, 7.699, -5.988], [4.621, 4.615, -5.99], [4.621, 1.545, -5.989], [4.62, 7.698, -5.99], [1.537, 3.08, -4.897], [1.537, 6.157, -4.901], [1.537, 0.003, -4.9], [4.62, 3.08, -4.897], [4.62, 6.157, -4.902], [4.62, 0.002, -4.901], [3.079, 0.0, -3.81], [3.079, 3.079, -3.81], [3.079, 6.157, -3.81], [6.157, 0.0, -3.81], [6.157, 3.079, -3.81], [6.157, 6.157, -3.81], [3.079, 1.539, -2.721], [3.079, 4.618, -2.721], [3.079, 7.696, -2.721], [6.157, 1.539, -2.721], [6.157, 4.618, -2.721], [6.157, 7.696, -2.721], [4.618, 7.696, -1.633], [4.618, 1.539, -1.633], [4.618, 4.618, -1.633], [1.539, 7.696, -1.633], [1.539, 1.539, -1.633], [1.539, 4.618, -1.633], [4.618, 0.0, -0.544], [4.618, 3.079, -0.544], [4.618, 6.157, -0.544], [1.539, 0.0, -0.544], [1.539, 3.079, -0.544], [1.539, 6.157, -0.544], [0.0, 6.157, 0.544], [0.0, 0.0, 0.544], [0.0, 3.079, 0.544], [3.079, 6.157, 0.544], [3.079, 0.0, 0.544], [3.079, 3.079, 0.544], [0.0, 7.696, 1.633], [0.0, 1.539, 1.633], [0.0, 4.618, 1.633], [3.079, 7.696, 1.633], [3.079, 1.539, 1.633], [3.079, 4.618, 1.633], [1.539, 4.618, 2.721], [1.539, 7.696, 2.721], [1.539, 1.539, 2.721], [4.618, 4.618, 2.721], [4.618, 7.696, 2.721], [4.618, 1.539, 2.721], [1.539, 6.157, 3.81], [1.539, 0.0, 3.81], [1.539, 3.079, 3.81], [4.618, 6.157, 3.81], [4.618, 0.0, 3.81], [4.618, 3.079, 3.81], [3.08, 3.072, 4.894], [3.079, 6.156, 4.9], [3.08, 0.004, 4.895], [6.157, 3.069, 4.893], [6.157, 6.158, 4.899], [6.157, 0.004, 4.894], [6.156, 4.603, 5.982], [3.077, 4.603, 5.987], [6.153, 7.71, 5.989], [3.078, 7.708, 5.99], [6.157, 1.535, 6.0], [3.083, 1.537, 6.0], [4.619, 4.597, 7.059], [1.535, 4.596, 7.061], [1.536, 7.713, 7.065], [4.616, 7.722, 7.073], [1.543, 1.534, 7.084], [4.621, 1.527, 7.096], [4.603, 6.157, 8.106], [1.518, 6.151, 8.111], [1.546, 3.062, 8.192], [4.631, 3.062, 8.19], [1.547, 0.01, 8.197], [4.622, 0.01, 8.233], [3.061, 6.161, 9.153], [6.132, 6.146, 9.166], [3.097, 3.069, 9.274], [0.01, 3.057, 9.281], [0.037, 0.0, 9.307], [3.058, 0.012, 9.322], [3.071, 4.67, 10.272], [3.032, 7.63, 10.312], [6.135, 4.634, 10.298], [6.143, 7.644, 10.305], [3.118, 1.566, 10.464], [0.056, 1.531, 10.485], [4.591, 7.64, 11.306], [1.535, 4.901, 11.314], [4.586, 4.682, 11.326], [1.495, 7.278, 11.367], [1.605, 1.793, 11.525], [4.701, 1.456, 11.621], [4.434, 9.033, 12.108], [4.465, 3.242, 12.114], [4.695, 6.181, 12.213], [1.509, 3.404, 12.256], [1.355, 8.142, 12.742], [1.979, 1.287, 13.053], [5.522, 1.506, 13.184], [2.761, 5.055, 13.417], [2.379, 3.498, 13.849], [2.128, 9.006, 14.255], [5.096, 4.325, 14.39], [3.122, 7.541, 14.537], [4.647, 2.573, 14.361], [4.121, 5.96, 14.534], [3.475, 0.946, 15.009], [1.397, 3.576, 15.121], [5.645, 6.947, 15.002], [1.024, 8.905, 15.559], [5.324, 2.155, 15.998], [3.307, 5.27, 15.992], [5.976, 7.326, 16.894], [1.926, 4.281, 16.946], [3.964, 1.184, 17.013], [0.908, 5.824, 16.796], [2.99, 2.755, 17.014], [4.898, 8.838, 16.85], [0.697, 7.998, 18.371], [2.672, 4.942, 18.522], [4.788, 1.706, 18.551], [4.801, 6.368, 17.89], [0.658, 3.366, 17.945], [2.686, 0.288, 17.983], [3.995, 5.819, 19.503], [6.0, 2.708, 19.545], [1.913, 8.874, 19.569], [4.946, 4.235, 19.522], [0.89, 1.182, 19.602], [2.983, 7.368, 19.514], [5.226, 6.69, 20.622], [1.081, 3.672, 20.599], [3.107, 0.509, 20.735], [3.202, 5.249, 21.206], [5.178, 2.115, 21.164], [1.121, 8.17, 21.143], [1.97, 4.282, 22.042], [3.975, 1.177, 22.225], [6.018, 7.323, 22.171], [2.872, 2.715, 22.231], [5.016, 8.876, 22.265], [0.828, 5.694, 22.308]]}, "structure_relaxed_in_r2scan": {"lattice_angstrom": [[6.157, 0.0, 0.0], [0.0, 9.236, 0.0], [1.5, 1.107, 41.096]], "species": ["O", "O", "O", "O", "O", "Re", "Re", "Re", "O", "O", "O", "O", "Si", "O", "O", "O", "O", "O", "O", "O", "Si", "Si", "Si", "Si", "Si", "Si", "C", "C", "C", "C", "C", "C", "Si", "Si", "Si", "Si", "Si", "Si", "C", "C", "C", "C", "C", "C", "Si", "Si", "Si", "Si", "Si", "Si", "C", "C", "C", "C", "C", "C", "Si", "Si", "Si", "Si", "Si", "Si", "C", "C", "C", "C", "C", "C", "Si", "Si", "Si", "Si", "Si", "Si", "C", "C", "C", "C", "C", "C", "Si", "Si", "Si", "Si", "Si", "Si", "C", "C", "C", "C", "C", "C", "Si", "Si", "Si", "Si", "Si", "Si", "C", "C", "C", "C", "C", "C", "Si", "Si", "Si", "Si", "Si", "Si", "C", "C", "C", "C", "C", "C", "Si", "Si", "Si", "Si", "Si", "Si", "C", "C", "C", "C", "C", "C", "Si", "Si", "Si", "Si", "Si", "Si", "C", "C", "C", "C", "C", "C", "Si", "Si", "Si", "Si", "Si", "Si", "C", "C", "C", "C", "C", "C", "Si", "Si", "Si", "Si", "Si", "Si", "O", "O", "O", "O", "O", "O", "O", "O", "Si", "Re", "O", "O", "Re", "Re", "O", "O", "O", "O", "O", "O", "Re", "Re", "Re", "O", "O", "O", "O", "O", "O", "O", "O", "O", "Re", "Re", "Re", "O", "O", "O", "O", "O", "O", "O", "O", "O", "Re", "Re", "Re", "O", "O", "O"], "cartesian_positions_angstrom": [[3.215, 5.448, -17.798], [1.323, 8.867, -17.482], [3.686, 1.0, -17.229], [5.449, 6.926, -17.214], [1.0, 3.746, -17.11], [2.304, 4.791, -16.45], [-0.058, 8.371, -16.344], [4.483, 0.765, -15.642], [1.58, 6.26, -15.761], [6.228, 1.138, -15.472], [3.357, 3.869, -15.492], [3.074, 0.8, -14.442], [1.399, 7.547, -14.485], [3.007, 7.485, -14.067], [1.177, 6.26, -13.349], [1.319, 8.934, -13.294], [1.512, 3.11, -13.273], [4.659, 3.061, -13.239], [4.725, 6.078, -13.216], [4.843, 9.152, -13.239], [3.156, 9.212, -12.856], [3.192, 6.367, -12.65], [3.077, 3.09, -12.547], [0.013, 3.065, -12.494], [6.058, 6.131, -12.316], [-0.0, 9.176, -12.32], [3.074, 1.506, -11.561], [3.056, 4.694, -11.56], [3.084, 7.77, -11.457], [0.034, 1.532, -11.418], [6.16, 4.578, -11.385], [6.136, 7.663, -11.287], [4.588, 1.525, -10.396], [1.591, 1.528, -10.379], [4.575, 4.631, -10.37], [1.569, 4.632, -10.371], [1.579, 7.701, -10.322], [4.568, 7.712, -10.297], [4.592, 3.074, -9.295], [1.57, 3.08, -9.286], [1.557, 0.012, -9.249], [1.559, 6.152, -9.248], [4.602, 0.023, -9.242], [4.592, 6.151, -9.242], [0.003, 3.081, -8.21], [0.003, 0.014, -8.178], [-0.001, 6.157, -8.18], [3.079, 3.077, -8.173], [3.077, 0.014, -8.152], [3.075, 6.15, -8.149], [-0.0, 4.612, -7.093], [6.157, 1.554, -7.088], [-0.001, 7.702, -7.087], [3.079, 7.7, -7.069], [3.079, 4.61, -7.07], [3.079, 1.55, -7.066], [1.537, 4.614, -5.994], [1.537, 1.548, -5.99], [1.536, 7.698, -5.992], [4.621, 4.616, -5.994], [4.621, 1.546, -5.99], [4.62, 7.698, -5.991], [1.536, 3.082, -4.893], [1.537, 6.156, -4.899], [1.537, 0.004, -4.898], [4.62, 3.082, -4.894], [4.62, 6.156, -4.898], [4.62, 0.003, -4.898], [3.079, 0.0, -3.81], [3.079, 3.079, -3.81], [3.079, 6.157, -3.81], [6.157, 0.0, -3.81], [6.157, 3.079, -3.81], [6.157, 6.157, -3.81], [3.079, 1.539, -2.721], [3.079, 4.618, -2.721], [3.079, 7.696, -2.721], [6.157, 1.539, -2.721], [6.157, 4.618, -2.721], [6.157, 7.696, -2.721], [4.618, 7.696, -1.633], [4.618, 1.539, -1.633], [4.618, 4.618, -1.633], [1.539, 7.696, -1.633], [1.539, 1.539, -1.633], [1.539, 4.618, -1.633], [4.618, 0.0, -0.544], [4.618, 3.079, -0.544], [4.618, 6.157, -0.544], [1.539, 0.0, -0.544], [1.539, 3.079, -0.544], [1.539, 6.157, -0.544], [0.0, 6.157, 0.544], [0.0, 0.0, 0.544], [0.0, 3.079, 0.544], [3.079, 6.157, 0.544], [3.079, 0.0, 0.544], [3.079, 3.079, 0.544], [0.0, 7.696, 1.633], [0.0, 1.539, 1.633], [0.0, 4.618, 1.633], [3.079, 7.696, 1.633], [3.079, 1.539, 1.633], [3.079, 4.618, 1.633], [1.539, 4.618, 2.721], [1.539, 7.696, 2.721], [1.539, 1.539, 2.721], [4.618, 4.618, 2.721], [4.618, 7.696, 2.721], [4.618, 1.539, 2.721], [1.539, 6.157, 3.81], [1.539, 0.0, 3.81], [1.539, 3.079, 3.81], [4.618, 6.157, 3.81], [4.618, 0.0, 3.81], [4.618, 3.079, 3.81], [3.079, 3.066, 4.896], [3.079, 6.152, 4.902], [3.078, 0.0, 4.897], [6.156, 3.067, 4.897], [6.156, 6.155, 4.901], [6.157, -0.0, 4.896], [6.155, 4.604, 5.985], [3.077, 4.599, 5.986], [6.15, 7.706, 5.992], [3.077, 7.704, 5.991], [6.158, 1.531, 5.999], [3.081, 1.533, 6.001], [4.617, 4.594, 7.068], [1.537, 4.594, 7.068], [1.534, 7.703, 7.071], [4.614, 7.713, 7.082], [1.541, 1.532, 7.091], [4.621, 1.528, 7.098], [4.603, 6.149, 8.121], [1.515, 6.144, 8.121], [1.55, 3.064, 8.192], [4.639, 3.061, 8.192], [1.542, 0.001, 8.192], [4.617, 0.008, 8.223], [3.055, 6.155, 9.175], [6.132, 6.128, 9.191], [3.101, 3.071, 9.279], [0.021, 3.062, 9.3], [0.026, -0.003, 9.303], [3.054, 0.011, 9.322], [3.083, 4.664, 10.286], [3.011, 7.637, 10.328], [6.17, 4.624, 10.343], [6.13, 7.641, 10.291], [3.125, 1.562, 10.438], [0.066, 1.526, 10.468], [4.584, 7.649, 11.291], [1.607, 4.916, 11.415], [4.603, 4.645, 11.319], [1.452, 7.282, 11.382], [1.614, 1.769, 11.491], [4.717, 1.463, 11.61], [4.471, 9.049, 12.07], [4.41, 3.196, 12.086], [4.698, 6.181, 12.226], [1.466, 3.342, 12.284], [1.202, 8.002, 12.811], [1.994, 1.159, 12.956], [5.483, 1.525, 13.212], [2.633, 5.112, 13.231], [2.282, 3.628, 13.859], [2.137, 8.98, 14.204], [5.041, 4.328, 14.225], [3.23, 7.6, 14.308], [4.522, 2.558, 14.365], [4.189, 5.996, 14.347], [3.409, 1.006, 15.006], [1.336, 3.778, 15.14], [5.464, 6.865, 15.259], [1.192, 8.635, 15.67], [5.304, 2.458, 16.011], [3.316, 5.363, 15.83], [6.175, 7.626, 16.874], [1.978, 4.487, 16.934], [3.997, 1.381, 17.031], [1.074, 6.094, 16.853], [2.954, 2.893, 16.985], [5.038, 9.111, 16.811], [0.763, 8.251, 18.468], [2.865, 5.146, 18.425], [4.844, 1.98, 18.526], [4.939, 6.668, 17.9], [0.762, 3.638, 18.005], [2.824, 0.461, 18.086], [4.138, 6.07, 19.419], [6.06, 2.907, 19.582], [1.973, 9.063, 19.652], [5.08, 4.48, 19.548], [0.951, 1.384, 19.629], [3.043, 7.557, 19.539], [5.277, 6.924, 20.615], [1.185, 3.821, 20.642], [3.153, 0.706, 20.841], [3.276, 5.459, 21.153], [5.219, 2.273, 21.163], [1.146, 8.381, 21.19], [2.086, 4.532, 22.027], [4.044, 1.392, 22.308], [6.036, 7.508, 22.22], [2.987, 2.988, 22.308], [5.036, 9.044, 22.344], [0.846, 5.842, 22.287]]}}], "notes_on_the_results": {"notes": ["in its cell the two crystals have mixed, so the interface isn't abrupt: the barrier there is that of the mixed layer found, and not of the contact's own crystal and face, and the interface energy includes the heat of that reaction, as far as this thin cell and short search let it go", "the search could add or remove atoms at the chemical potentials given, as if from a reservoir, and the interface energy includes what that gained; had the two crystals been their only source, with pure elements left over, the same cells would give −0.30 J/m², or less if those elements reacted in turn"]}, "run_times": ["structure search with the learned potential PET-MAD, 2 runs (208 to 253 atoms): 1,019 to 1,307 s each on 16 vCPUs (AMD EPYC).", "r²SCAN relaxation in our DFT code (208 atoms): 558 s on 16 vCPUs (AMD EPYC).", "r²SCAN single point in our DFT code (208 atoms): 628 s on 16 vCPUs (AMD EPYC)."]}